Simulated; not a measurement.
{"formula": "Y5AuSe4", "space_group": "I4/m", "property": "Mössbauer parameters", "of": {"nucleus": "197Au"}, "method": {"name": "r²SCAN", "program": "dft", "known_error": "Those of linear gold(I) were 11 to 38% too small, and those of square-planar gold(III) up to 1.9 mm/s off, most of all where the measured one is near zero."}, "notes": ["Spin–orbit coupling is left out, which can move the gradients at and beside Au. In our tests it moved some heavy elements' by next to nothing, and Bi's in Bi₂Se₃ by over half.", "The line was fitted to shifts from −1.47 to +2.45 mm/s, so one outside that range may be further off."], "structure": {"cell": {"a": 9.175, "c": 5.828}, "sites": [["Y", "2a", 0, 0, 0], ["Y", "8h", 0.2061, 0.4006, 0], ["Au", "2b", 0, 0, 0.5], ["Se", "8h", 0.096, 0.6958, 0]], "relaxed_in": "r²SCAN", "starting_structure": "a calculated one from the Alexandria database"}, "values": {"sites": {"Au": {"isomer_shift_mm_per_s": null, "quadrupole_splitting_mm_per_s": -1.72, "Vzz_1e21_V_per_m2": -16.2, "asymmetry": 0, "Vzz_axis": "along c (towards a neighbouring Y)"}}}, "ground_state": {"method": "r²SCAN", "program": "dft", "energy_above_hull_meV_per_atom": 4, "magnetic_order": "none"}, "notes_on_the_results": {"notes": ["The parameters are for atoms at rest. Velocities are for the γ ray of 77.3 keV. The splitting has the sign of eQVzz, for the ground level's tabulated quadrupole moment Q of +547 mb (Stone, IAEA, INDC(NDS)-0833, 2021).", "At Au the isomer shift comes out as +7.96 mm/s.", "By Löwdin's projections in the DFT code, Au's d orbitals hold 9.51 electrons, and dxy + dx²−y² − (dxz + dyz)/2 − dz² is −0.02, with z along the axis of Vzz. These counts move charge from anions to cations, so they compare only between sites with like neighbours, and to about 0.03 electron. A positive imbalance makes Vzz more positive, but uneven p orbitals, which aren't counted, often outweigh it.", "The isomer shift is against a source in Pt, from the density at the nucleus by a straight line that is fitted to the measured shifts of 12 sites. It misses those by nearly a fifth of their range, so the shift isn't given as a value."]}, "run_times": {"this_property": ["r²SCAN single point with electric field gradients (10 atoms, 2,048 k-points): 66 s on 16 vCPUs (Intel Xeon).", "r²SCAN single point with electric field gradients on a coarser k-mesh as a check (10 atoms, 768 k-points): 1.9 min on 4 vCPUs (Intel Xeon).", "r²SCAN single point (10 atoms, 360 k-points): 34 s on 4 vCPUs (AMD EPYC).", "Together these used 27 vCPU-minutes."]}}